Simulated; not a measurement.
{"formula": "Y2InB2", "space_group": "Cmmm", "property": "Bader charges", "method": {"name": "r²SCAN, with Bader's analysis of the density", "program": "our DFT code", "known_error": "In our tests on over 100 crystals, our DFT code's and VASP's mean charges of an element differed by 0.01 e in the median, and by about 0.3 e at most, in perchlorates, where our DFT code's match a calculation with all the electrons."}, "notes": ["A Bader charge is not an oxidation state: in a salt it's usually smaller, and in an alloy it also counts how the atoms share the space.", "Our own script averages the atoms' charges, and gives any maximum of the density on a bond between two like atoms of a non-metal or metalloid to those atoms.", "Electrons between the atoms, as in an electride, count as an atom's unless the density has a maximum there."], "structure": {"cell": {"a": 3.202, "b": 15.92, "c": 3.608}, "sites": [["Y", "4i", 0, 0.148, 0], ["In", "2c", 0.5, 0, 0.5], ["B", "4j", 0, 0.2664, 0.5]], "relaxed_in": "r²SCAN", "starting_structure": "a calculated one from the Open Quantum Materials Database"}, "values": {"mean_charges_e": {"Y": 1.52, "In": -1.05, "B": -1.0}, "mean_basin_volumes_Å3": {"Y": 16.1, "In": 33.2, "B": 13.2}}, "ground_state": {"method": "r²SCAN", "program": "our DFT code", "energy_above_hull_meV_per_atom": 56, "magnetic_order": "none"}, "run_times": {"this_property": ["Our DFT code, r²SCAN single point with Bader charges (5 atoms, 1,050 k-points): 14 s on 4 vCPUs (AMD EPYC)."]}}